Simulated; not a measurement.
{"material": "amorphous SiO₂/largely crystalline HfO₂ with an oxide layer of 75% Dy and 25% Rb", "family": "dipole layers between amorphous silica and largely crystalline hafnia", "design": {"dopant": "Rb", "codopant": "Dy", "share": 75}, "added_cations_1e14_per_cm2": {"Dy": 5.44, "Rb": 1.81}, "method": "Learned potentials made this structure. NEP89 quenched the two films, and PET-MAD relaxed them, and then, with every mass set to 25 u, melted the middle of the stack at 5000 K, held it at 3200 K for 4.5 ps, cooled it to 1400 K in 9 ps and then to 100 K, and relaxed it. r²SCAN in our DFT code at 500 eV (PAW, Γ point, dipole correction) then relaxed it for up to 12 steps, towards 0.12 eV/Å. Atoms tagged 0 stayed where the potentials put them, and those tagged 2 moved as one body. The undoped stacks' and crystalline oxides' values were calculated beforehand in our DFT code, with the same PAW files. A threshold shift is the vacuum step of a blank, which is the same stack with a layer of HfO₂, less this stack's. The learned potential is poor for open 4f shells, so it melted Y in place of Dy, and only the DFT relaxation tells the two apart. There Dy is trivalent, with its 4f electrons held in the core, so their levels are left out of the gap.", "check_against_measurements": "This method missed its check: for six elements, differences between mean shifts were 0.32 V off, where 0.25 was allowed and predicting no change gives 0.44. That supports a large change's direction, and not its size. The other quantities are unchecked. Measured with Dy alone, in other stacks: about −0.25 V from a 1 nm cap, of which an unknown share reached the interface (Van Elshocht et al., Journal of Vacuum Science and Technology B 27, 209, 2009). No measured shift was compared for Rb.", "limits": "There is no silicon channel, gate metal or fixed charge, and the layer was put at the interface by hand. The potentials have no explicit long-range electrostatics. PET-MAD's energies favour large dipoles more than r²SCAN's do, so it probably exaggerates differences between layers. The slab's free faces can set its gap. The melt's height is fixed by an assumed volume for each oxide, which the added thickness mostly repeats.", "note": "This is one small glass. Its step scatters from glass to glass by 0.6 to 1.2 V, depending on the layer, so only the mean of many is a prediction. A state's shares are as our DFT code divides it among the atoms, and another division would give other shares.", "caution": "Some of these results are doubtful; see the notes after them.", "zero_of_the_shifts": "The blank only adds HfO₂ to HfO₂, which should shift nothing, yet its vacuum step lies 0.26 ± 0.05 V from that of the stack with no layer, for an unknown cause. So the zero of these shifts is unsure by about that much, and those from the blank were mostly more negative than the measured ones.", "threshold_shift_of_all_cells_V": {"mean": -0.789, "standard_error": 0.092, "cells": 127, "mean_from_the_stack_with_no_layer": -0.521}, "r2SCAN": {"vacuum_step_hafnia_less_silica_eV": -0.658, "slab_gap_eV": 3.971, "highest_filled_state_shares": {"O": 0.96, "Si": 0.0, "Hf": 0.04, "Dy": 0.0, "Rb": 0.0}, "lowest_empty_state_shares": {"O": 0.46, "Si": 0.0, "Hf": 0.54, "Dy": 0.0, "Rb": 0.0}, "threshold_shift_V": -1.2, "largest_force_left_eV_per_angstrom": 0.105, "dopants": {"Dy": {"effective_coordination_number": 5.24, "oxygen_bond_angstrom": 2.24, "share_of_its_oxygens_on_Si": 0.56, "share_of_its_oxygens_on_Hf": 0.48}, "Rb": {"effective_coordination_number": 6.31, "oxygen_bond_angstrom": 3.025, "share_of_its_oxygens_on_Si": 0.5, "share_of_its_oxygens_on_Hf": 0.57}}, "Si_O_Si_bridges": 43, "oxygens_on_one_Si": 11, "O_O_bonds": 0}, "structure_from_the_learned_potentials": {"cell_angstrom": [10.5, 10.5, 29.0], "elements": "O O Si O Si O O O O O Si Si O O O O O O O Si O O Si O O O O O Si O O O O Si O Si O Si O O Si O O O Si O O O Si O Si Si Si Si Si O O O O O O O O O Si Si Si Si O Si O Si Hf O O O Hf Hf O O O O O O Hf Hf O O O O O O O O O O O O O O O Hf Hf O O Hf Hf O O Hf Hf O O O Hf O O Hf Hf Hf O Hf O O O O O Hf O O Hf Hf O Hf O O O O Hf Hf O O Hf Hf O O O Dy O O Rb Dy O Dy O Dy Dy O Dy O O Rb", "tags": "000100110111100000111011001101010000010101100100101111111100111110000000112212212121222121111221222222112111122221221122112121122211211112121112111111111111111111", "positions_angstrom": [[3.497, 2.172, 6.13], [4.709, 10.22, 8.457], [0.591, 2.062, 8.492], [7.661, 2.645, 9.409], [2.102, 1.363, 6.14], [1.678, 7.81, 5.032], [0.671, 1.796, 10.149], [5.606, 3.718, 10.417], [9.574, 1.588, 8.148], [8.807, 0.135, 10.042], [6.987, 4.122, 9.608], [8.788, 6.554, 9.478], [5.943, 7.776, 13.043], [1.025, 2.388, 5.474], [9.637, 4.157, 6.223], [4.038, 8.484, 5.684], [7.383, 0.137, 8.099], [5.687, 0.768, 6.29], [4.899, 8.406, 10.548], [5.743, 6.243, 13.76], [9.906, 6.708, 10.704], [10.448, 8.305, 8.765], [4.896, 2.222, 9.969], [7.948, 5.277, 10.217], [1.365, 6.654, 7.412], [8.922, 6.267, 7.843], [1.593, 1.146, 12.61], [2.553, 8.24, 9.583], [2.509, 8.99, 5.79], [8.673, 8.958, 11.8], [2.26, 10.498, 5.265], [3.43, 2.291, 10.517], [4.19, 7.248, 8.06], [8.236, 1.189, 8.967], [9.948, 6.637, 5.497], [6.011, 10.142, 7.431], [7.526, 5.428, 5.803], [4.154, 8.618, 9.129], [5.747, 3.474, 6.204], [4.788, 10.056, 12.579], [4.978, 2.168, 6.744], [8.142, 8.056, 9.571], [3.194, 3.733, 13.96], [4.911, 2.234, 8.387], [9.001, 5.64, 6.351], [3.276, 7.924, 12.685], [5.216, 6.1, 6.164], [1.629, 1.094, 7.688], [4.207, 2.513, 14.308], [0.963, 3.523, 7.852], [4.699, 8.482, 12.196], [0.478, 0.785, 11.45], [5.745, 0.818, 12.289], [1.707, 0.983, 14.275], [9.367, 9.076, 10.157], [4.745, 5.52, 12.748], [7.223, 5.674, 13.862], [3.314, 1.186, 14.626], [6.573, 4.87, 8.257], [2.074, 9.091, 7.342], [7.172, 0.463, 12.978], [5.844, 1.09, 10.69], [9.631, 0.929, 12.403], [5.062, 2.169, 12.914], [8.637, 10.23, 12.861], [6.244, 4.941, 6.65], [4.938, 7.596, 6.692], [1.471, 7.997, 8.338], [6.199, 8.6, 6.964], [1.042, 6.544, 5.813], [1.518, 5.007, 5.53], [0.704, 3.779, 6.249], [10.284, 9.352, 19.204], [3.024, 5.627, 18.121], [6.36, 6.542, 22.153], [9.86, 4.019, 21.963], [6.323, 0.701, 19.582], [8.11, 5.426, 22.445], [8.105, 9.305, 23.899], [5.767, 9.112, 19.279], [6.36, 4.017, 21.961], [8.067, 5.701, 20.422], [2.859, 6.541, 22.154], [9.939, 0.585, 18.241], [4.609, 5.427, 22.445], [1.108, 0.179, 22.431], [8.113, 6.866, 23.965], [0.245, 3.088, 18.925], [9.859, 1.298, 22.145], [3.81, 8.017, 17.698], [8.612, 8.123, 19.148], [5.99, 6.525, 19.165], [4.599, 4.974, 20.387], [4.607, 9.306, 23.903], [4.61, 6.866, 23.968], [10.422, 8.547, 17.225], [6.357, 9.269, 21.949], [4.608, 4.052, 23.914], [9.86, 6.544, 22.143], [4.607, 1.61, 23.96], [9.86, 9.272, 21.947], [6.36, 8.016, 23.536], [5.123, 6.438, 17.289], [4.464, 0.334, 20.348], [2.859, 9.267, 21.949], [6.511, 4.428, 19.537], [9.722, 4.795, 19.452], [0.78, 0.338, 20.318], [6.203, 0.79, 17.682], [1.108, 5.426, 22.444], [9.86, 8.014, 23.53], [1.11, 4.053, 23.916], [1.109, 1.61, 23.962], [9.251, 6.934, 15.364], [2.859, 8.015, 23.536], [2.858, 1.293, 22.144], [2.84, 2.919, 18.426], [3.55, 9.504, 19.101], [9.859, 2.76, 23.543], [6.359, 2.759, 23.541], [8.999, 9.38, 14.201], [0.232, 8.434, 15.134], [8.108, 4.052, 23.917], [8.272, 5.09, 17.96], [2.858, 4.017, 21.96], [1.79, 7.153, 15.736], [0.423, 7.369, 13.394], [4.608, 0.177, 22.429], [1.104, 6.865, 23.965], [6.359, 1.294, 22.147], [9.696, 1.724, 19.958], [2.831, 4.384, 19.724], [8.109, 1.61, 23.964], [1.772, 7.103, 17.724], [1.672, 8.537, 19.216], [1.371, 9.954, 14.661], [3.069, 0.315, 17.778], [1.108, 9.305, 23.902], [8.688, 6.938, 17.26], [8.109, 0.18, 22.43], [8.221, 0.235, 20.291], [2.074, 5.509, 11.978], [6.916, 7.835, 20.196], [2.859, 2.759, 23.539], [5.274, 2.738, 15.443], [0.056, 6.093, 18.094], [0.928, 1.928, 15.334], [2.764, 6.074, 14.013], [5.668, 2.599, 19.519], [5.581, 4.49, 17.672], [5.338, 9.631, 15.621], [8.703, 7.108, 13.153], [0.429, 9.681, 10.936], [3.548, 4.015, 11.768], [6.802, 7.355, 16.786], [1.308, 1.643, 17.468], [4.756, 2.393, 17.508], [1.111, 5.27, 20.327], [1.352, 7.459, 11.465], [8.276, 3.141, 19.785], [4.811, 6.384, 15.14], [8.011, 3.412, 15.484]]}, "structure_after_r2SCAN": {"cell_angstrom": [10.5, 10.5, 29.0], "elements": "O O Si O Si O O O O O Si Si O O O O O O O Si O O Si O O O O O Si O O O O Si O Si O Si O O Si O O O Si O O O Si O Si Si Si Si Si O O O O O O O O O Si Si Si Si O Si O Si Hf O O O Hf Hf O O O O O O Hf Hf O O O O O O O O O O O O O O O Hf Hf O O Hf Hf O O Hf Hf O O O Hf O O Hf Hf Hf O Hf O O O O O Hf O O Hf Hf O Hf O O O O Hf Hf O O Hf Hf O O O Dy O O Rb Dy O Dy O Dy Dy O Dy O O Rb", "tags": "000100110111100000111011001101010000010101100100101111111100111110000000112212212121222121111221222222112111122221221122112121122211211112121112111111111111111111", "positions_angstrom": [[3.497, 2.172, 6.13], [4.709, 10.22, 8.457], [0.591, 2.062, 8.492], [7.683, 2.655, 9.401], [2.102, 1.363, 6.14], [1.678, 7.81, 5.032], [0.68, 1.825, 10.136], [5.613, 3.699, 10.401], [9.574, 1.588, 8.148], [8.812, 0.128, 10.031], [6.99, 4.118, 9.607], [8.8, 6.536, 9.487], [5.996, 7.777, 12.982], [1.025, 2.388, 5.474], [9.637, 4.157, 6.223], [4.038, 8.484, 5.684], [7.383, 0.137, 8.099], [5.687, 0.768, 6.29], [4.938, 8.382, 10.507], [5.809, 6.229, 13.66], [9.949, 6.648, 10.675], [10.448, 8.305, 8.765], [4.916, 2.192, 9.965], [7.94, 5.277, 10.216], [1.365, 6.654, 7.412], [8.922, 6.267, 7.843], [1.66, 1.182, 12.556], [2.565, 8.248, 9.568], [2.509, 8.99, 5.79], [8.782, 8.936, 11.777], [2.26, 10.498, 5.265], [3.455, 2.237, 10.518], [4.19, 7.248, 8.06], [8.236, 1.189, 8.967], [9.948, 6.637, 5.497], [6.011, 10.142, 7.431], [7.526, 5.428, 5.803], [4.161, 8.619, 9.117], [5.747, 3.474, 6.204], [4.823, 10.048, 12.52], [4.978, 2.168, 6.744], [8.173, 8.043, 9.584], [3.286, 3.739, 13.866], [4.911, 2.234, 8.387], [9.001, 5.64, 6.351], [3.322, 7.903, 12.627], [5.216, 6.1, 6.164], [1.629, 1.094, 7.688], [4.305, 2.526, 14.223], [0.963, 3.523, 7.852], [4.742, 8.47, 12.151], [0.537, 0.792, 11.422], [5.805, 0.79, 12.233], [1.801, 1.025, 14.211], [9.402, 9.082, 10.131], [4.802, 5.537, 12.632], [7.29, 5.664, 13.77], [3.411, 1.204, 14.562], [6.573, 4.87, 8.257], [2.074, 9.091, 7.342], [7.228, 0.415, 12.916], [5.904, 1.065, 10.635], [9.693, 0.914, 12.381], [5.154, 2.154, 12.841], [8.706, 10.209, 12.832], [6.244, 4.941, 6.65], [4.938, 7.596, 6.692], [1.471, 7.997, 8.338], [6.199, 8.6, 6.964], [1.042, 6.544, 5.813], [1.518, 5.007, 5.53], [0.704, 3.779, 6.249], [10.411, 9.408, 19.093], [3.18, 5.651, 17.989], [6.539, 6.584, 22.017], [10.039, 4.061, 21.828], [6.503, 0.73, 19.45], [8.289, 5.469, 22.31], [8.285, 9.348, 23.763], [5.918, 9.142, 19.162], [6.539, 4.06, 21.826], [8.246, 5.752, 20.292], [3.039, 6.584, 22.019], [10.099, 0.649, 18.125], [4.788, 5.47, 22.309], [1.287, 0.222, 22.295], [8.292, 6.909, 23.83], [0.426, 3.139, 18.816], [10.038, 1.341, 22.009], [3.956, 8.043, 17.619], [8.737, 8.175, 19.023], [6.16, 6.553, 19.032], [4.77, 5.018, 20.251], [4.786, 9.349, 23.767], [4.789, 6.908, 23.832], [10.531, 8.605, 17.133], [6.536, 9.312, 21.814], [4.787, 4.095, 23.778], [10.039, 6.587, 22.008], [4.786, 1.653, 23.824], [10.039, 9.315, 21.812], [6.539, 8.059, 23.4], [5.249, 6.441, 17.186], [4.637, 0.382, 20.215], [3.039, 9.31, 21.813], [6.683, 4.454, 19.41], [9.9, 4.842, 19.333], [0.96, 0.394, 20.176], [6.406, 0.833, 17.558], [1.288, 5.469, 22.308], [10.039, 8.057, 23.394], [1.289, 4.096, 23.78], [1.288, 1.653, 23.826], [9.378, 6.935, 15.287], [3.039, 8.058, 23.4], [3.038, 1.336, 22.008], [3.006, 2.95, 18.319], [3.695, 9.542, 19.005], [10.039, 2.803, 23.407], [6.538, 2.802, 23.406], [9.058, 9.371, 14.174], [0.342, 8.46, 15.085], [8.287, 4.095, 23.782], [8.429, 5.112, 17.84], [3.037, 4.06, 21.824], [1.908, 7.209, 15.66], [0.517, 7.385, 13.346], [4.787, 0.22, 22.294], [1.284, 6.908, 23.83], [6.538, 1.336, 22.011], [9.868, 1.782, 19.841], [3.005, 4.414, 19.608], [8.288, 1.653, 23.828], [1.93, 7.137, 17.644], [1.805, 8.59, 19.106], [1.434, 10.003, 14.588], [3.249, 0.355, 17.677], [1.287, 9.348, 23.766], [8.799, 6.969, 17.177], [8.288, 0.223, 22.294], [8.409, 0.276, 20.154], [2.073, 5.496, 11.944], [7.061, 7.868, 20.076], [3.038, 2.802, 23.404], [5.381, 2.788, 15.338], [0.193, 6.162, 17.998], [1.04, 1.992, 15.255], [2.833, 6.072, 13.959], [5.848, 2.625, 19.399], [5.734, 4.504, 17.553], [5.59, 9.656, 15.546], [8.8, 7.09, 13.133], [0.486, 9.709, 10.874], [3.563, 4.038, 11.694], [6.922, 7.362, 16.649], [1.479, 1.679, 17.379], [4.91, 2.411, 17.405], [1.296, 5.328, 20.192], [1.388, 7.434, 11.426], [8.451, 3.188, 19.671], [4.889, 6.358, 15.043], [8.112, 3.423, 15.461]]}, "notes_on_the_results": {"known_limit": "Where our DFT code holds a lanthanide's 4f shell in the core, it uses pslibrary's PAW files with an added f projector. That projector was set by agreement with VASP, so a repeat in VASP isn't wholly independent. "}, "run_times": ["melt and quench of 2 cells with the learned potential PET-MAD, 64 runs (162 atoms): 2,013 to 7,165 s each on 4 vCPUs (AMD EPYC, Intel Xeon).", "r²SCAN relaxation in our DFT code, 127 runs (162 atoms): 134 to 1,082 s each on 16 vCPUs (AMD EPYC, Intel Xeon).", "HSE06 single point in our DFT code, 4 runs (162 atoms): 441 to 840 s each on 16 vCPUs (AMD EPYC, Intel Xeon)."]}